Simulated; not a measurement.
{"formula": "LaCoC2", "space_group": "P4_1", "property": "relaxed structure and formation energy", "method": {"name": "r²SCAN", "program": "dft", "known_error": "On alloys and other crystals with few anions or none in our tests, it missed measured formation enthalpies by 0.05 eV per atom and volumes by 1.5% on average. Its competing phases and elements may have used any of our builds. Put on one zero, their energies agreed within 0.13 meV per atom in nine of ten, but about one magnetic run in fifty ended in another state."}, "notes": ["A learned potential took the relaxation's first steps, and DFT finished it. No distortion of lower symmetry was looked for, except any that an order of spins or orbitals brings, so the crystal may be unstable against one.", "The hull is built from a list of measured and predicted phases of these elements, in the same method. Most of those were relaxed by a learned potential and then loosely by DFT, which in a few left the potential's cell as it was.", "In our tests the cohesive energies of 22 transition metals missed by 0.4 eV per atom on average, and a compound carries its elements' errors in proportion.", "A label such as C1 counts that element's sites, in the structure's order.", "r²SCAN puts the magnetic metals Cr, Fe and Co too low in energy beside many of their compounds, so one that has been made can seem unstable, most of all where that element is among its competing phases. In our tests, the formation energies of CoSb, Co₂P, Zr₂Co, HfCo₂, FeGe, FeSi and Cr₃Si lay about 0.1 to 0.2 eV per atom above measured ones, but those of Pt's alloys with Cr or Fe (CrPt₃, FePt, FePt₃ and Fe₃Pt) lay about as far below."], "caution": "Some of these results are doubtful; see the notes after them.", "structure": {"cell": {"a": 3.863, "c": 14.467}, "sites": [["La", "4a", 0.1459, 0.1469, 0], ["Co", "4a", 0.3495, 0.641, 0.1533], ["C", "4a", 0.1519, 0.354, 0.6141], ["C", "4a", 0.3429, 0.6394, 0.2881]], "relaxed_in": "r²SCAN", "before_relaxation": {"source": "a calculated one from the Alexandria database", "space_group": "P4_1", "cell": {"a": 3.869, "c": 14.553}, "sites": [["La", "4a", 0.1451, 0.1458, 0], ["Co", "4a", 0.3489, 0.6392, 0.1539], ["C", "4a", 0.1492, 0.3545, 0.6139], ["C", "4a", 0.3442, 0.6404, 0.2883]]}}, "values": {"formation_energy_eV_per_atom": -0.307, "energy_above_hull_meV_per_atom": 0, "cohesive_energy_eV_per_atom": 6.28, "band_gap_eV": 0.0, "states_at_fermi_level_per_eV_per_atom": 0.07, "unenhanced_sommerfeld_coefficient_mJ_per_K2_per_mol_of_atoms": 0.16, "density_g_per_cm3": 6.83, "volume_Å3_per_atom": 13.49, "magnetic_order": "none", "dimensions_of_bonding": 3, "is_polar": true, "nearest_neighbours_Å": {"C–C": 1.36, "Co–C": 1.95, "La–C": 2.74}, "neighbours": {"La": "8 C at 2.74 to 2.83 Å and 6 Co at 3.03 to 3.09 Å [4 more C at 3.69 to 3.74 Å]", "Co": "4 C (1 at 1.95, 2 at 2.01 and 1 at 2.02 Å) and 6 La at 3.03 to 3.09 Å", "C1": "1 C at 1.36 Å, 2 Co at 2.01 and 2.02 Å and 4 La (2 at 2.76 and 2 at 2.79 Å)", "C2": "1 C at 1.36 Å, 2 Co at 1.95 and 2.01 Å and 4 La at 2.74 to 2.83 Å"}, "shortest_distances_of_other_pairs_Å": {"Co–Co": 3.79, "La–La": 3.79}, "lowest_mixture_of_other_formulas": [{"formula": "La7Co2C12", "space_group": "P-3", "share_of_atoms": 0.656, "formation_energy_eV_per_atom": -0.336, "structure_is_from": "our own calculations"}, {"formula": "Co", "share_of_atoms": 0.188}, {"formula": "LaC4", "space_group": "C2/m", "share_of_atoms": 0.156, "formation_energy_eV_per_atom": -0.221, "structure_is_from": "our own calculations"}], "energy_above_that_mixture_meV_per_atom": -52}, "notes_on_the_results": {"notes": ["The states at the Fermi level are averaged over about 0.1 eV. Its bands overlap so little that this average may be what gives it most of them, so they and the Sommerfeld coefficient are only rough.", "Through its 8 C, La shares faces with 4 La, edges with 2 La and 8 Co, and corners with 8 La. Through its 4 C, Co shares edges with 8 La, and corners with 4 Co (Co–C–Co 146 to 147°).", "The formation energy is relative to double hcp La, ferromagnetic fcc Co (lower in r²SCAN than its usual form) and graphite.", "Another structure of this formula, one from the Materials Project in space group Cc, is level with the crystal, and has nearly the same volume.", "No lower state came from starting with parallel spins.", "Any gap is under 0.05 eV, as the valence and conduction bands touch or nearly do.", "Its bands, in r²SCAN, touch or overlap only slightly, and that functional can close a real gap."]}, "run_times": {"relaxation_and_ground_state": ["The learned potential PET-OMat, first guess at the structure, which DFT may not use (16 atoms): 12 s on 4 vCPUs (Intel Xeon).", "r²SCAN single point, 3 runs (16 atoms): from 21 s (196 k-points, light settings) to 38 s (256 k-points) on 4 vCPUs (AMD EPYC), summing to 88 s.", "r²SCAN single point, 3 runs (16 atoms): from 10 s (196 k-points, spin-polarised, light settings) to 22 s (400 k-points) on 16 vCPUs (AMD EPYC), summing to 50 s.", "r²SCAN relaxation (16 atoms, 98 k-points, 5 steps): 15 s on 16 vCPUs (AMD EPYC).", "r²SCAN single point with band energies, 3 runs (16 atoms, 196 k-points): from 16 s (bands at 24 k-points) to 38 s (bands at 528 k-points) on 16 vCPUs (AMD EPYC), summing to 72 s.", "Together these used 43 vCPU-minutes."]}}